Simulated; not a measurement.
{"formula": "Nb0.5Sc0.5B2", "space_group": "P6/mmm", "property": "random alloy", "of": {"alloy": "Nb1-xScxB2", "x": 0.5}, "method": {"name": "r²SCAN on a special quasirandom cell of 60 atoms, at 0 K and without the entropy of mixing", "program": "The DFT code, and icet 4.0 for the arrangement", "known_error": "We have no test on such alloys, and in our tests on eight alloys of two metals, the mixing energy missed the measured or fitted one by 17 meV per atom on average, and by 48 in Cu–Au."}, "notes": ["Neither end member was found to have moments, and the cell was calculated without spin.", "The distances are means over each shared site's 12 nearest atoms."], "values": {"mixing_energy_meV_per_atom": -120.2, "interaction_parameter_eV_per_shared_site": -1.442, "formation_energy_eV_per_atom": -0.949, "density_g_per_cm3": 5.29, "volume_Å3_per_atom": 9.47, "volume_above_vegards_law_percent": -1.7, "mean_nearest_neighbour_distances_Å": {"Nb–B": 2.47, "Sc–B": 2.47}}, "structure": {"cell": {"a": 3.1, "c": 3.414}, "sites": [[{"Nb": 0.5, "Sc": 0.5}, "1a", 0, 0, 0], ["B", "2d", "1/3", "2/3", 0.5]], "relaxed_in": "r²SCAN", "starting_structure": "one between the relaxed NbB2 and ScB2, both begun in the structure of NbB2, which is a calculated one from the Materials Project"}, "ground_state": {"method": "r²SCAN", "program": "dft", "energy_above_hull_meV_per_atom": 22}, "notes_on_the_results": {"notes": ["Among measured and predicted phases the hull is of ScNbB4 (P6/mmm), and lies 142 meV per atom below the end members in this structure, from which the mixing energy is taken.", "The mixing energy takes the end members on the cell's own k-points, and would be −120.2 meV per atom with them on their usual meshes. In our tests on small cells of metals, the k-points left errors of up to 4 meV per atom in the mixing energy.", "The structure is the supercell's average, in NbB2's symmetry, and the atoms lie up to 0.03 Å from its sites. A learned potential took the relaxation's first steps, and DFT finished it.", "The formation energy is relative to bcc Nb, hcp Sc (ferromagnetic in r²SCAN, unlike the real metal; the moments lower that metal by about 40 meV per Sc atom) and α-rhombohedral B.", "The crystal lies 22 meV per atom above another structure of this formula, one from our own calculations in space group P6/mmm. That structure has a formation energy of −0.970 eV per atom and 9.5 Å³ per atom, and is listed with 18 atoms in its primitive cell. On its own mesh of k-points, that structure's gap is zero in r²SCAN."]}, "run_times": {"this_property": ["r²SCAN single point, 5 runs (3 atoms): from 2 s (11×11×11 k-mesh, light settings) to 19 s (3,600 k-points) on 4 vCPUs (AMD EPYC), summing to 31 s.", "r²SCAN relaxation, 2 runs (3 atoms, 6 steps): 4 s (1,584 k-points) and 8 s (8,820 k-points) on 4 vCPUs (AMD EPYC).", "r²SCAN single point with band energies (3 atoms, 2,028 k-points, bands at 540 k-points): 6 s on 4 vCPUs (AMD EPYC).", "The learned potential PET-MAD, first guess at the structure, which DFT may not use (3 atoms): 17 s on 4 vCPUs (AMD EPYC).", "r²SCAN single point, 5 runs (3 atoms): from 5 s (448 k-points, spin-polarised) to 52 s (3,600 k-points) on 4 vCPUs (Intel Xeon), summing to 77 s.", "r²SCAN single point (60 atoms, 180 k-points): 3.1 min on 16 vCPUs (Intel Xeon).", "r²SCAN relaxation, 2 runs (3 atoms): 10 s (1,584 k-points, 8 steps) and 15 s (8,379 k-points, 4 steps) on 4 vCPUs (Intel Xeon).", "r²SCAN relaxation (60 atoms, 80 k-points, 4 steps): 54 s on 16 vCPUs (AMD EPYC).", "r²SCAN single point with band energies (3 atoms, 1,617 k-points, bands at 500 k-points): 13 s on 4 vCPUs (Intel Xeon).", "The learned potential PET-MAD, relaxations of the shaken end members, with the choice of their supercell (60 atoms): 39 s on 4 vCPUs (Intel Xeon).", "icet and the learned potential PET-MAD, search for a special quasirandom structure, and its relaxation to start DFT from (60 atoms): 34 s on 4 vCPUs (Intel Xeon).", "Together these used 81 vCPU-minutes.", "Its runs, timed or not, include those on its pure end members."]}}